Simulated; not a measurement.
{"formula": "Mg3FeO4", "space_group": "P2_1/m", "property": "lattice thermal conductivity", "of": {"temperature_K": 600}, "method": {"name": "the phonons' Boltzmann equation with three-phonon, four-phonon and isotope scattering but none by spins, and wave-like tunnelling between branches, on forces from r²SCAN+U", "program": "The DFT code, phono3py 4.13 and FourPhonon 1.3, with our own scripts for the force constants", "known_error": "Our test against measurement left out runs that failed such a check."}, "notes": ["The crystal is taken as perfectly ordered, and any mixing of its elements on one kind of site, as in a solid solution, would usually lower the conductivity, and greatly if their masses differ widely.", "The forces are those of the antiferromagnetic state that was calculated, at 0 K. Heat that the spins carry is left out, and so is their scattering of phonons. That scattering would lower the lattice's part, above all where the spins are disordered. In our test at 300 K, MnF₂, MnO and MnTe, and NiO and Fe₂O₃ with a U, came out at 0.7 to 1.4 times their measured conductivities, but Cr₂O₃ at 3.4 times.", "This cell is nearly made up of copies of a smaller one, whose branches it folds together, so tunnelling's share isn't settled. In our test, on structures that a learned potential relaxed and with its forces, practically pure MgO, Si and AlN in cells of 16 to 64 atoms got 11 to 25% less conductivity than in their own cells, and up to 22% of it counted as tunnelling, against under 1%.", "An element's sites are numbered in the order in which the structure lists them.", "Wavevectors q are in the reciprocal axes of the conventional cell.", "The remaining notes are on the crystal's structure and ground state.", "The crystal's structure is within 0.1 Å of space group C2/m.", "In our tests on oxides, the gap in r²SCAN with a U missed measured ones by 0.5 eV on average, and was about as often too wide as too narrow.", "r²SCAN+U can choose the wrong magnetic order, or give one to a crystal that really has none.", "With a U, an order of the d orbitals can distort a crystal far more than it really does."], "caution": "Some of these results are doubtful; see the notes after them.", "structure": {"cell": {"a": 5.155, "b": 3.009, "c": 10.059, "beta": 101.44}, "sites": [["Mg", "2e", 0.0096, 0.25, 0.2461], ["Mg", "2e", 0.2498, 0.25, 0.0001], ["Mg", "2e", 0.4898, 0.25, 0.7544], ["Fe", "2e", 0.7477, 0.25, 0.5002], ["O", "2e", 0.1073, 0.25, 0.6338], ["O", "2e", 0.3923, 0.25, 0.3652], ["O", "2e", 0.6304, 0.25, 0.1228], ["O", "2e", 0.8697, 0.25, 0.8771]], "relaxed_in": "r²SCAN+U (U = 2.5 eV on Fe)", "starting_structure": "a calculated one from the Materials Project"}, "values": {"conductivity_W_per_m_K": null}, "ground_state": {"method": "r²SCAN+U", "program": "dft", "energy_above_hull_meV_per_atom": 12, "magnetic_order": "antiferromagnetic"}, "notes_on_the_results": {"notes": ["Those differ slightly, which adds to the error of any difference between the runs, and can by itself fail a check.", "The conductivity isn't settled, since the fitted force constants miss the harmonic forces by 13.0%, where the limit is 5%. That is a failure of the fit, which in a magnet or a metal can come of the electrons changing their state as the atoms move.", "The fitted force constants miss the cubic forces by 32.5%, where the limit is 25%. That is a failure of the fit, which in a magnet or a metal can come of the electrons changing their state as the atoms move. The solution itself came to 7.36 W/(m K), as a mean over directions. That and the figures below may be far off, and count as no values. The force constants were fitted to the forces in 46 randomly displaced supercells, with Born charges found by perturbation theory with PBEsol+U, on the crystal as relaxed in that, with a U of 3.5 eV on Fe.", "By direction, the solution came to 8.66 W/(m K) along a, 8.66 along b and 4.64 along c.", "The heat capacity is 4.03 MJ/(m³ K). In displacements as large as classical thermal motion's, the cubic forces are 20% of the harmonic ones. The strongest bonds set that figure, which says little of a loosely held atom. Over all the modes, most of which carry little heat, the phonons' widths are on average 2.9% of their frequencies. Four-phonon collisions make 4% of the scattering of those that carry the heat.", "Half of the heat is carried by phonons below 187 cm⁻¹, and nine tenths below 409, in a spectrum that reaches 694. Half is carried by free paths of over 4.5 nm, in modes that hold 3.1% of the heat capacity. Half is carried by phonons that are faster than 4.1 km/s, and half by those that live longer than 1.2 ps. These medians follow whichever modes still carry the heat, so more scattering can raise them.", "By frequency, in steps of 50 cm⁻¹ from zero, the shares of the heat are 9, 23, 13, 8, 8, 14, 10, 4, 5 and 3%, with 3% above 500. By branch, counted from the lowest at each wavevector, the first 6 carry 8, 21, 13, 3, 4 and 2%, and the other 42 together 49%.", "These are the 8 modes with the largest shares of the heat on this mesh of 455 wavevectors, each with its number of equivalent wavevectors, its frequency, speed and lifetime, and their joint share: branch 2 at q = (0, 1/13, 0), ×2, 45 cm⁻¹, 5.3 km/s, 44 ps, 4.6%; branch 3 at q = (0, 0, 1/5), ×2, 61 cm⁻¹, 9.1 km/s, 20 ps, 4.4%; branch 2 at q = (0, 1/13, 1/5), ×4, 54 cm⁻¹, 4.8 km/s, 14 ps, 1.9%; branch 2 at q = (1/7, 0, 0), ×2, 47 cm⁻¹, 4.9 km/s, 15 ps, 1.5%; branch 2 at q = (1/7, 1/13, 0), ×4, 63 cm⁻¹, 4.9 km/s, 8.2 ps, 1.3%; branch 3 at q = (1/7, 0, −1/5), ×2, 85 cm⁻¹, 7.9 km/s, 5.0 ps, 1.2%; branch 3 at q = (0, 1/13, 0), ×2, 68 cm⁻¹, 7.3 km/s, 5.6 ps, 1.1%; branch 3 at q = (0, 1/13, 1/5), ×4, 90 cm⁻¹, 7.6 km/s, 3.3 ps, 1.1%. The modes nearest Γ also stand for the longer waves that the mesh misses, so their shares, and those of the lowest frequencies, depend on the mesh.", "It would be 4% higher without four-phonon scattering, 2% higher with one isotope of each element, and 2% lower by relaxation times, which treat every collision as resisting the flow. Tunnelling between modes gives 14% of it, or 1.0 W/(m K), which is left out of the shares of the heat above. Our own correction for the longest sound waves, which phono3py's mesh samples poorly, gives 8% of the conductivity. In grains of 100 nm, whose walls scatter every phonon, it is 6.33 W/(m K), or 86% as much. That includes 1.0 W/(m K) of tunnelling, which was calculated again with the walls' scattering added to the modes' widths. Of the heat in those grains, tunnelling aside, half is carried below 231 cm⁻¹ and nine tenths below 424, and the lowest three branches carry 33%. With tunnelling, the conductivity within such a grain is 7.86 W/(m K) along a, 7.43 along b and 3.70 along c. Tunnelling isn't calculated again for the mean values without four-phonon scattering and with one isotope of each element, but is held at 1.0 W/(m K).", "By the fitted force constants, the lowest optical mode at Γ is 139 cm⁻¹, moving the atoms mostly along a, with 53% of its kinetic energy on Mg (27% on Mg3 and 26% on Mg1) and 47% on O (19% on O1 and 18% on O2); and the lowest mode of the waves that double the cell, at q = (0, 0, 1/2), is 55 cm⁻¹, moving the atoms mostly along a, with 56% of its kinetic energy on Mg (21% on Mg2 and 17% on Mg3) and 44% on O (13% on O4 and 13% on O3). A mode can be low because its atoms are heavy, so these shares needn't show which atom is held most loosely.", "A separate calculation of its harmonic spectrum, by frozen waves, found no imaginary mode at its own wavevectors.", "The remaining notes are on the crystal's structure and ground state.", "The crystal's relaxation began in space group C2/m with 8 atoms in the primitive cell, and didn't keep that symmetry.", "The lowest calculated mixture of competing phases rests on the fitted energy of Fe, with which that metal's compounds are usually off by 0.1 eV for each of its atoms, and seldom by over 0.3. Alloys and other metal-rich compounds of Fe are left out in r²SCAN+U, and one of them might lower the mixture."]}, "run_times": {"this_property": ["Drawing of randomly displaced supercells: 4 s on 4 vCPUs (AMD EPYC).", "r²SCAN+U single point, 48 runs (spin-polarised): from 67 s (160 atoms, 1 k-point) to 10 min (160 atoms, 2×2×2 k-mesh) on 16 vCPUs, summing to 2.3 h.", "r²SCAN+U single point, with its SCF unconverged, 2 runs (spin-polarised): 12 min (96 atoms, 2×2×2 k-mesh) and 12 min (128 atoms, 4 k-points) on 16 vCPUs (AMD EPYC).", "r²SCAN+U single point, 2 runs (spin-polarised): 30 min (96 atoms, 2×2×2 k-mesh) and 36 min (128 atoms, 4 k-points) on 32 vCPUs (AMD EPYC).", "PBEsol+U single point, 2 runs (32 atoms, 32 k-points, spin-polarised): 20 to 34 s each on 16 vCPUs (AMD EPYC).", "PBEsol+U search for the lowest filling of the orbitals (32 atoms, 10 k-points, spin-polarised, light settings): 6.6 min on 4 vCPUs (AMD EPYC).", "PBEsol+U relaxation, 2 runs (32 atoms, spin-polarised): 35 s (126 k-points, 2 steps) and 60 s (32 k-points, 10 steps) on 16 vCPUs (AMD EPYC).", "PBEsol+U single point with band energies, 2 runs (32 atoms, 126 k-points, spin-polarised): 33 s (bands at 47 k-points) and 49 s (bands at 109 k-points) on 16 vCPUs (AMD EPYC).", "PBEsol+U DFPT permittivity and Born charges with their ground state (32 atoms, 48 k-points, 48-point k-mesh for the field's response in a reduced basis, spin-polarised): 7.0 min on 16 vCPUs (AMD EPYC).", "phono3py and FourPhonon, phonon Boltzmann transport with three-phonon scattering and randomly sampled four-phonon processes, after a fit of force constants to given forces (16 atoms, 455 three-phonon q-points): 8.1 min on 16 vCPUs (AMD EPYC).", "Together these used 83 vCPU-hours."]}}